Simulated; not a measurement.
{"formula": "CoAs", "space_group": "Pnma", "property": "relaxed structure and formation energy", "method": {"name": "r²SCAN", "program": "dft", "known_error": "On magnetic metals in our tests, it missed measured formation enthalpies by 0.08 eV per atom and volumes by 2% on average. Its competing phases and elements may have used any of our builds. Put on one zero, their energies agreed within 0.13 meV per atom in nine of ten, but about one magnetic run in fifty ended in another state."}, "notes": ["A learned potential took the relaxation's first steps, and DFT finished it. No distortion of lower symmetry was looked for, except any that an order of spins or orbitals brings, so the crystal may be unstable against one.", "The hull is built from a list of measured and predicted phases of these elements, in the same method. Most of those were relaxed by a learned potential and then loosely by DFT, which in a few left the potential's cell as it was.", "In our tests the cohesive energies of 22 transition metals missed by 0.4 eV per atom on average, and a compound carries its elements' errors in proportion.", "The states at the Fermi level are averaged over about 0.1 eV.", "r²SCAN puts the magnetic metals Cr, Fe and Co too low in energy beside many of their compounds, so one that has been made can seem unstable, most of all where that element is among its competing phases. In our tests, the formation energies of CoSb, Co₂P, Zr₂Co, HfCo₂, FeGe, FeSi and Cr₃Si lay about 0.1 to 0.2 eV per atom above measured ones, but those of Pt's alloys with Cr or Fe (CrPt₃, FePt, FePt₃ and Fe₃Pt) lay about as far below.", "r²SCAN can give a metal moments that are too large, or that the real one lacks, and can choose the wrong order."], "values": {"formation_energy_eV_per_atom": -0.19, "energy_above_hull_meV_per_atom": 17, "cohesive_energy_eV_per_atom": 3.99, "band_gap_eV": 0.0, "states_at_fermi_level_per_eV_per_atom": 0.35, "unenhanced_sommerfeld_coefficient_mJ_per_K2_per_mol_of_atoms": 0.83, "density_g_per_cm3": 8.42, "volume_Å3_per_atom": 13.2, "magnetic_order": "ferromagnetic", "kind_of_order_is_decided_in_this_method": true, "net_moment_μB_per_formula_unit": 0.34, "dimensions_of_bonding": 3, "is_polar": false, "nearest_neighbours_Å": {"Co–As": 2.3}, "neighbours": {"Co": "6 As at 2.30 to 2.47 Å and 2 Co at 2.66 Å [CoAs₆ octahedron, angles 74 to 102°]", "As": "6 Co at 2.30 to 2.47 Å"}, "lowest_mixture_of_other_formulas": [{"formula": "CoAs2", "space_group": "P2_1/c", "share_of_atoms": 0.75, "formation_energy_eV_per_atom": -0.277, "structure_is_from": "the Materials Project"}, {"formula": "Co", "share_of_atoms": 0.25}], "energy_above_that_mixture_meV_per_atom": 17}, "measured": ["Measured at an unlisted temperature: a = 5.286 Å, b = 3.488 Å and c = 5.867 Å (Lyman and Prewitt, Acta Crystallographica B, 1984; COD 9007662). The relaxed volume is 2.3% smaller. In the measured cell, the relaxed fractional coordinates put every atom within 0.04 Å of its measured place.", "Measurements find no magnetic order, down to 1.8 K, by magnetisation and heat capacity, on a single crystal (Campbell et al., arXiv:1802.04768, 2018).", "The measured Debye temperature is 397 K, from the low-temperature heat capacity, on a single crystal (Campbell et al., arXiv:1802.04768, 2018).", "The measured Sommerfeld coefficient is 6.83 mJ/K² per mole of formula units, from 4.5 to 7 K, from the heat capacity, on a single crystal (Campbell et al., arXiv:1802.04768, 2018).", "Measured: Sommerfeld coefficient 3.42 mJ/(K² mol of atoms) (from 4.5 to 7 K, from the heat capacity, on a single crystal).", "Measured: band gap 0 eV (metallic, no gap).", "Measured: density 8.22 g/cm³ (orthorhombic, 298 K).", "Measured: density 8.22 g/cm³ (300 K).", "Measured: formation enthalpy -13.6 kcal/mol, or -0.295 eV/atom (CoP type, 298 K).", "Measured: formation enthalpy -40.6 kJ/mol, or -0.21 eV/atom (298.15 K).", "Measured: formation enthalpy -56.9 kJ/mol.", "Measured: volume 13.52 Å³/atom (diffraction)."], "structure": {"cell": {"a": 5.218, "b": 3.455, "c": 5.86}, "sites": [["Co", "4c", -0.0013, 0.25, 0.2054], ["As", "4c", 0.2034, 0.25, 0.5855]], "relaxed_in": "r²SCAN", "before_relaxation": {"source": "a measured one from the Crystallography Open Database", "space_group": "Pnma", "cell": {"a": 5.286, "b": 3.488, "c": 5.867}, "sites": [["Co", "4c", 0.002, 0.25, 0.2002], ["As", "4c", 0.1996, 0.25, 0.5867]]}}, "notes_on_the_results": {"notes": ["Through its 6 As, Co shares faces with 2 Co, edges with 6 Co, and corners with 12 Co (Co–As–Co 123 to 133°).", "The formation energy is relative to ferromagnetic fcc Co (lower in r²SCAN than its usual form) and black As (not its usual form).", "Another structure of this formula, in space group P6_3/mmc, lies 28 meV per atom above the crystal.", "The relaxed crystal is itself among the listed phases, one from the Materials Project, and the Materials Project or the COD lists a sample in its space group."]}, "run_times": {"relaxation_and_ground_state": ["r²SCAN single point, 7 runs (8 atoms): from 10 s to 47 s (both of those: 480 k-points, spin-polarised, light settings) on 4 vCPUs, summing to 2.5 min.", "r²SCAN single point, 11 runs (spin-polarised): from 8 s (16 atoms, 200 k-points, light settings) to 36 s (16 atoms, 420 k-points) on 16 vCPUs (AMD EPYC), summing to 4.0 min.", "r²SCAN relaxation, 2 runs (spin-polarised): 8 s (8 atoms, 400 k-points, 6 steps) and 45 s (16 atoms, 420 k-points, 5 steps) on 16 vCPUs (AMD EPYC).", "r²SCAN single point, 2 runs (8 atoms, 400 k-points, spin-polarised, light settings): 47 to 96 s each on 4 vCPUs (AMD EPYC).", "r²SCAN single point (8 atoms, 400 k-points, spin-polarised, light settings): 27 s on 16 vCPUs (AMD EPYC).", "r²SCAN single point with band energies (8 atoms, 840 k-points, bands at 345 k-points, spin-polarised): 14 s on 16 vCPUs (AMD EPYC).", "Together these used 1.8 vCPU-hours."]}}